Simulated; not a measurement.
{"guest": "N", "face": "W(100)", "about": "N in place of W, from the face inwards. That bears on whether it gathers at the face of a growing film of W, or is buried in it.", "method": "Plane-wave PAW DFT in VASP 6.6.1, with its usual datasets at 450 eV. rev-vdW-DF2 made the structures, from the proposals of the learned potential PET-MAD. RPBE, BEEF-vdW and r²SCAN+rVV10 are single points on those, with all lengths scaled to each one's own lattice. The face is an ideal one, in a small cell with no other defect, and energies are electronic unless they say otherwise. The slab is W56, 9.4 Å thick with its lowest 16 atoms held, in a cell of 0.81 nm² by 23 Å. Its k-mesh is 3×3 for structures and 4×4 shifted for energies, which are extrapolated from a Gaussian smearing of 0.2 eV, and have a dipole correction. The slab's runs have no spin, and each state was tested for a magnet from one start in rev-vdW-DF2. Against rev-vdW-DF2's, lengths are +0.8% in RPBE, +0.5% in BEEF-vdW, -0.1% in r²SCAN+rVV10. The guest is counted from NH3 less 3/2 H2, in the gas, and the atom that it replaces from solid W.", "search": "One W atom was replaced in each of 4 of its planes. At each site, PET-MAD relaxed 32 starts up to 1.5 Å off the site, and DFT the lowest one or two that stayed within 2.4 Å of it and left the other atoms on theirs. Any structure in which whole planes of the film had slid was set aside, even if lower, since these values are for the unfaulted film. The guest may be lower between the atoms, on top of the face, or where a neighbour has filled the site, none of which is sought here, and nor is any barrier.", "known_errors": ["Our check against measurements, mostly quoted ones, had only lone atoms in pure metals, with no halogen and only two on a lattice site. It added the interstitials' zero-point energies. For the deepest H's energy against the enthalpy of solution in the bulk, in 14 cases (H), rev-vdW-DF2 was off by a mean 0.11 eV (24% of their mean size), and by 21% in the changes between them, which met our mark. The first figure is 42% in RPBE, 52% in BEEF-vdW and 23% in r²SCAN+rVV10. For the face's state against the deepest, beside the enthalpy of segregation, in 15 cases (C, S, Si and H), rev-vdW-DF2 was off by a mean 0.29 eV (23% of their mean size), and by 56% in the changes between them, which missed our mark. The first figure is 25% in RPBE, 25% in BEEF-vdW and 30% in r²SCAN+rVV10. Those on a lattice site were off by 0.70 eV (50%) and 0.75 eV (79%), against measurements that we had marked beforehand as weak.", "In random samples, the differences between a case's states and tops moved by a mean 0.01 eV (1% of their mean size) and at most 0.10 eV, in 174 cases, with two more k-points each way in rev-vdW-DF2. Lone atoms' formation energies then moved by a mean 0.01 eV (1% of their mean size) and at most 0.14 eV, in 171 cases. The Bader charges' grid wasn't tested.", "Our DFT code, a second code with its own datasets, differed on the energies between states and tops by a mean 0.02 eV (1% of their mean size) and at most 0.14 eV, in 122 cases, and in r²SCAN+rVV10 by a mean 0.02 eV (1% of their mean size) and at most 0.15 eV, in 122 cases. It didn't repeat the formation energies.", "On lattice sites, a larger slab moved those differences in rev-vdW-DF2 by a mean 0.11 eV (13% of their mean size) and at most 0.53 eV, in 18 cases, and the formation energies by a mean 0.09 eV (5% of their mean size) and at most 0.59 eV, in 20 cases.", "Between the atoms, a larger slab moved those differences in rev-vdW-DF2 by a mean 0.08 eV (4% of their mean size) and at most 0.37 eV, in 9 cases, and the formation energies by a mean 0.05 eV (4% of their mean size) and at most 0.20 eV, in 9 cases.", "With three times the starts, on the same potential, 1 of 119 states and 1 of 15 tops were new or over 0.05 eV lower."], "sites": [{"site_under_the_outermost_atoms_Å": 0.0, "the_guest_lies": "beside or over the vacancy, rather than in it", "formation_energy_eV": {"rev-vdW-DF2": -0.39, "RPBE": 0.16, "BEEF-vdW": -0.11, "r²SCAN+rVV10": -0.22, "range": "0.55 eV, 250% of their mean size", "signs": "differ"}, "energy_over_that_at_4.6_Å_eV": {"rev-vdW-DF2": -3.16, "RPBE": -3.13, "BEEF-vdW": -3.34, "r²SCAN+rVV10": -3.51, "range": "0.38 eV, 12% of their mean size", "signs": "agree"}, "in_rev-vdW-DF2": {"move_off_the_site_Å": 1.12, "height_over_the_clean_face's_outermost_atoms_Å": -1.09, "nearest_neighbours_Å": {"W": [2.12, 2.17, 2.17, 2.19, 2.19]}, "bader_charge_e": -1.42, "largest_move_of_a_film_atom_Å": 0.46, "it_and_its_neighbours_Å": "N 0.00 0.00 -1.09; W -0.02 -0.02 -3.21; W 2.14 -0.02 -1.41; W -0.02 2.14 -1.41; W -0.02 -2.18 -1.36; W -2.18 -0.02 -1.36"}}, {"site_under_the_outermost_atoms_Å": 1.5, "the_guest_lies": "beside or over the vacancy, rather than in it", "formation_energy_eV": {"rev-vdW-DF2": 0.22, "RPBE": 0.65, "BEEF-vdW": 0.55, "r²SCAN+rVV10": 0.53, "range": "0.43 eV, 88% of their mean size", "signs": "agree"}, "energy_over_that_at_4.6_Å_eV": {"rev-vdW-DF2": -2.55, "RPBE": -2.64, "BEEF-vdW": -2.68, "r²SCAN+rVV10": -2.76, "range": "0.21 eV, 8% of their mean size", "signs": "agree"}, "in_rev-vdW-DF2": {"move_off_the_site_Å": 1.73, "height_over_the_clean_face's_outermost_atoms_Å": 0.26, "nearest_neighbours_Å": {"W": [2.06, 2.06, 2.06, 2.06]}, "bader_charge_e": -1.4, "largest_move_of_a_film_atom_Å": 0.51, "it_and_its_neighbours_Å": "N 0.00 0.00 0.26; W 2.01 0.00 -0.18; W 0.00 2.01 -0.18; W 0.00 -2.01 -0.18; W -2.01 0.00 -0.18"}}, {"site_under_the_outermost_atoms_Å": 3.1, "the_guest_lies": "beside or over the vacancy, rather than in it", "formation_energy_eV": {"rev-vdW-DF2": 2.72, "RPBE": 3.24, "BEEF-vdW": 3.14, "r²SCAN+rVV10": 3.22, "range": "0.52 eV, 17% of their mean size", "signs": "agree"}, "energy_over_that_at_4.6_Å_eV": {"rev-vdW-DF2": -0.05, "RPBE": -0.05, "BEEF-vdW": -0.09, "r²SCAN+rVV10": -0.06, "range": "0.04 eV, of values near zero", "signs": "agree"}, "in_rev-vdW-DF2": {"move_off_the_site_Å": 1.3, "height_over_the_clean_face's_outermost_atoms_Å": -4.37, "nearest_neighbours_Å": {"W": [2.05, 2.16, 2.16, 2.16, 2.16]}, "bader_charge_e": -1.38, "largest_move_of_a_film_atom_Å": 0.19, "it_and_its_neighbours_Å": "N 0.00 0.00 -4.37; W 0.00 0.00 -6.42; W 2.15 0.00 -4.58; W -2.15 0.00 -4.58; W 0.00 2.15 -4.58; W 0.00 -2.15 -4.58"}}, {"site_under_the_outermost_atoms_Å": 4.6, "the_guest_lies": "beside or over the vacancy, rather than in it", "formation_energy_eV": {"rev-vdW-DF2": 2.78, "RPBE": 3.29, "BEEF-vdW": 3.23, "r²SCAN+rVV10": 3.29, "range": "0.51 eV, 16% of their mean size", "signs": "agree"}, "in_rev-vdW-DF2": {"move_off_the_site_Å": 1.53, "height_over_the_clean_face's_outermost_atoms_Å": -3.12, "nearest_neighbours_Å": {"W": [2.08, 2.12, 2.12, 2.12, 2.12]}, "bader_charge_e": -1.42, "largest_move_of_a_film_atom_Å": 0.44, "it_and_its_neighbours_Å": "N 0.00 0.00 -3.12; W 0.00 0.00 -1.04; W 2.12 0.00 -3.14; W -2.12 0.00 -3.13; W 0.01 2.12 -3.14; W 0.01 -2.12 -3.14"}}], "doubts": ["Some of these results are doubtful; see the notes after them."], "notes_on_the_results": {"doubts": ["The state at 0.0 Å isn't the lowest that was found. A structure with the guest over 2.4 Å from the site lies 1.02 eV lower, in rev-vdW-DF2 on the structures' mesh, and such structures weren't sought for themselves.", "The state at 1.5 Å isn't the lowest that was found. A structure with one of the film's atoms moved by over 1.5 Å lies 1.54 eV lower, in rev-vdW-DF2 on the structures' mesh, and such structures weren't sought for themselves."]}, "run_times": ["a search with the learned potential PET-MAD, 5 runs (56 atoms): 86 to 107 s each on 16 vCPUs (AMD EPYC).", "rev-vdW-DF2 single point on a slab in our DFT code, 5 runs (56 atoms): 46 to 172 s each on 16 vCPUs (AMD EPYC, Intel Xeon).", "r²SCAN+rVV10 single point on a slab in our DFT code, 5 runs (56 atoms): 133 to 569 s each on 16 vCPUs (AMD EPYC, Intel Xeon)."]}